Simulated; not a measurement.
{"formula": "Ti2Co2Sn", "space_group": "Cmmm", "property": "plasma frequency and Fermi velocity", "method": {"name": "r²SCAN", "program": "The DFT code and BoltzTraP2 26.3.1", "known_error": "In our tests on 28 metals, its plasma frequencies missed the measured ones by 13% in the median and were mostly too high, most of all in the magnets Fe and FeSn, at 1.7 and 2.6 times the measured."}, "notes": ["BoltzTraP2 interpolated the bands from 1536 irreducible k-points. The sums over the Fermi surface are at 300 K, without spin–orbit coupling. The plasma frequency is Drude's, unscreened. All electrons are taken to have one mean free path λ, which isn't calculated. Correlations that make electrons heavier are left out.", "These are the figures of the magnetic order that is given, and can change much with that order.", "The remaining notes are on the crystal's structure and ground state.", "r²SCAN puts the magnetic metals Cr, Fe and Co too low in energy beside many of their compounds, so one that has been made can seem unstable, most of all where that element is among its competing phases.", "r²SCAN can give a metal moments that are too large, or that the real one lacks, and can choose the wrong order."], "structure": {"cell": {"a": 3.911, "b": 13.155, "c": 3.011}, "sites": [["Ti", "4i", 0, 0.1534, 0], ["Co", "4j", 0, 0.3091, 0.5], ["Sn", "2c", 0.5, 0, 0.5]], "relaxed_in": "r²SCAN", "starting_structure": "a calculated one from the Alexandria database"}, "values": {"plasma_frequency_eV": 3.2, "rms_fermi_velocity_1e5_m_per_s": 3.12, "resistivity_times_mean_free_path_1e-16_ohm_m2": 16.7, "lowest_plasma_frequency_eV": 1.84, "highest_plasma_frequency_eV": 3.97, "resistivity_times_mean_free_path_along_best_axis_1e-16_ohm_m2": 11.5, "resistivity_times_mean_free_path_along_worst_axis_1e-16_ohm_m2": 37.5}, "ground_state": {"method": "r²SCAN", "program": "dft", "energy_above_hull_meV_per_atom": 128, "magnetic_order": "antiferromagnetic"}, "notes_on_the_results": {"notes": ["The plasma frequency is 3.97 eV along c, 3.41 along a and 1.84 along b, with a root mean square of 3.20. On their own k-mesh, these sums have 0.62 states per eV and atom at the Fermi level.", "The resistivity times λ is 11.5 × 10⁻¹⁶ Ω m² along c, 15.2 along a and 37.5 along b, with a harmonic mean of 16.7.", "The remaining notes are on the crystal's structure and ground state.", "Another structure of this formula, one from Alexandria in space group P4/mbm, lies 42 meV per atom below the crystal."]}, "run_times": {"this_property": ["r²SCAN single point with band energies, 9 runs (10 atoms, 594 k-points, spin-polarised): from 12 s (bands at 98 k-points) to 78 s (bands at 512 k-points) on 16 vCPUs, summing to 5.9 min.", "BoltzTraP2, band interpolation and Boltzmann transport, 4 runs (10 atoms, 16 bands): from 5 s (98 irreducible k-points) to 15 s (1,536 irreducible k-points) on 4 vCPUs (Intel Xeon), summing to 32 s.", "Together these used 96 vCPU-minutes."]}}